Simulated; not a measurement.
{"formula": "Au3F8", "space_group": "P2_1/c", "property": "Raman spectrum", "method": {"name": "harmonic modes at Γ, from force constants by displacements in r²SCAN+rVV10, and Raman tensors by perturbation theory in PBEsol, with Placzek's formula for a powder's areas at 532 nm and 300 K, off resonance", "program": "The DFT code, with our own scripts for the modes, their symmetries and their areas", "known_error": "In our tests on 11 magnets with a gap, ten of them with a U, half of 62 measured Raman lines were met within 1.2%, and nine in ten within 3.8%."}, "notes": ["Strongest means of largest area. Widths aren't calculated, and a narrow line may stand taller.", "At third order the DFT code takes a magnet only in a GGA without a U, whose gap is usually far too narrow, and the response may then be several times too large. So the lines' areas, the permittivity and any longitudinal frequency are unsettled, and nothing that rests on them counts as a value.", "Only a few kinds of bond are examined in naming a mode's motion, so it may also stretch others.", "Scattering by magnons is left out.", "The values leave out spin–orbit coupling.", "The remaining notes are on the crystal's structure and ground state.", "Without a U, the gap in r²SCAN+rVV10 of a compound with moments on an open d shell can be several times too narrow.", "r²SCAN+rVV10 can choose the wrong magnetic order, or give one to a crystal that really has none."], "caution": "Some of these results are doubtful; see the notes after them.", "values": {"lines_allowed_by_symmetry": 30, "strongest_line_cm-1": null, "strongest_line_percent_of_area": null, "strongest_line_efficiency_1e-9_per_cm_per_sr": null, "total_efficiency_1e-9_per_cm_per_sr": null, "lines": [{"frequency_cm-1": 38, "symmetry": "Ag", "area_percent_of_strongest": null, "kinetic_energy_and_motion": "Au 72%, F 28%"}, {"frequency_cm-1": 52, "symmetry": "Ag", "area_percent_of_strongest": null, "kinetic_energy_and_motion": "Au 73%, F 27%"}, {"frequency_cm-1": 63, "symmetry": "Bg", "area_percent_of_strongest": null, "kinetic_energy_and_motion": "Au 72%, F 28%"}, {"frequency_cm-1": 65, "symmetry": "Bg", "area_percent_of_strongest": null, "kinetic_energy_and_motion": "Au 70%, F 30%"}, {"frequency_cm-1": 70, "symmetry": "Ag", "area_percent_of_strongest": null, "kinetic_energy_and_motion": "Au 68%, F 32%"}, {"frequency_cm-1": 93, "symmetry": "Bg", "area_percent_of_strongest": null, "kinetic_energy_and_motion": "Au 82%, F 18%"}, {"frequency_cm-1": 124, "symmetry": "Ag", "area_percent_of_strongest": null, "kinetic_energy_and_motion": "F 92%"}, {"frequency_cm-1": 129, "symmetry": "Bg", "area_percent_of_strongest": null, "kinetic_energy_and_motion": "F 96%"}, {"frequency_cm-1": 153, "symmetry": "Bg", "area_percent_of_strongest": null, "kinetic_energy_and_motion": "F 91%"}, {"frequency_cm-1": 161, "symmetry": "Ag", "area_percent_of_strongest": null, "kinetic_energy_and_motion": "F 87%"}, {"frequency_cm-1": 182, "symmetry": "Ag", "area_percent_of_strongest": null, "kinetic_energy_and_motion": "F 90%"}, {"frequency_cm-1": 200, "symmetry": "Bg", "area_percent_of_strongest": null, "kinetic_energy_and_motion": "F 94%"}, {"frequency_cm-1": 208, "symmetry": "Bg", "area_percent_of_strongest": null, "kinetic_energy_and_motion": "F 92%"}, {"frequency_cm-1": 223, "symmetry": "Ag", "area_percent_of_strongest": null, "kinetic_energy_and_motion": "F 95%"}, {"frequency_cm-1": 231, "symmetry": "Bg", "area_percent_of_strongest": null, "kinetic_energy_and_motion": "F 93%"}, {"frequency_cm-1": 238, "symmetry": "Ag", "area_percent_of_strongest": null, "kinetic_energy_and_motion": "F 95%"}, {"frequency_cm-1": 261, "symmetry": "Ag", "area_percent_of_strongest": null, "kinetic_energy_and_motion": "F 95%"}, {"frequency_cm-1": 276, "symmetry": "Bg", "area_percent_of_strongest": null, "kinetic_energy_and_motion": "F 98%"}, {"frequency_cm-1": 286, "symmetry": "Ag", "area_percent_of_strongest": null, "kinetic_energy_and_motion": "F 96%"}, {"frequency_cm-1": 293, "symmetry": "Bg", "area_percent_of_strongest": null, "kinetic_energy_and_motion": "F 96%; stretches Au–F"}, {"frequency_cm-1": 333, "symmetry": "Bg", "area_percent_of_strongest": null, "kinetic_energy_and_motion": "F 97%"}, {"frequency_cm-1": 344, "symmetry": "Ag", "area_percent_of_strongest": null, "kinetic_energy_and_motion": "F 94%; stretches Au–F"}, {"frequency_cm-1": 490, "symmetry": "Ag", "area_percent_of_strongest": null, "kinetic_energy_and_motion": "F 95%; stretches Au–F"}, {"frequency_cm-1": 509, "symmetry": "Bg", "area_percent_of_strongest": null, "kinetic_energy_and_motion": "F 92%; stretches Au–F"}, {"frequency_cm-1": 524, "symmetry": "Bg", "area_percent_of_strongest": null, "kinetic_energy_and_motion": "F 99%; stretches Au–F"}, {"frequency_cm-1": 528, "symmetry": "Ag", "area_percent_of_strongest": null, "kinetic_energy_and_motion": "F 96%; stretches Au–F"}, {"frequency_cm-1": 582, "symmetry": "Ag", "area_percent_of_strongest": null, "kinetic_energy_and_motion": "F 87%; stretches Au–F"}, {"frequency_cm-1": 587, "symmetry": "Bg", "area_percent_of_strongest": null, "kinetic_energy_and_motion": "F 90%; stretches Au–F"}, {"frequency_cm-1": 588, "symmetry": "Ag", "area_percent_of_strongest": null, "kinetic_energy_and_motion": "F 88%; stretches Au–F"}, {"frequency_cm-1": 618, "symmetry": "Bg", "area_percent_of_strongest": null, "kinetic_energy_and_motion": "F 85%; stretches Au–F"}], "optical_modes_by_where_symmetry_allows_them": {"Raman": "15Ag + 15Bg", "infrared": "17Au + 16Bu"}, "mean_electronic_permittivity_in_PBEsol": null}, "structure": {"cell": {"a": 5.117, "b": 10.645, "c": 7.63, "beta": 132.19}, "sites": [["Au", "2a", 0, 0, 0], ["Au", "4e", 0.1346, 0.1805, 0.4523], ["F", "4e", 0.0545, 0.6553, 0.7052], ["F", "4e", 0.1832, 0.5976, 0.3599], ["F", "4e", 0.3384, 0.0223, 0.6067], ["F", "4e", 0.4178, 0.2306, 0.2468]], "relaxed_in": "r²SCAN+rVV10", "starting_structure": "a measured one from the Crystallography Open Database"}, "ground_state": {"method": "r²SCAN+rVV10", "program": "dft", "energy_above_hull_meV_per_atom": 0, "magnetic_order": "ferromagnetic", "kind_of_order_is_decided_in_this_method": false}, "notes_on_the_results": {"notes": ["Those differ slightly, which adds to the error of any difference between the runs, and can by itself fail a check.", "Its lines under 50 cm⁻¹ aren't counted among the strongest, in the shares or in the efficiencies. They lie close to the laser's own line, and their areas go nearly as the inverse square of an unsure frequency. As calculated, and in percent of the strongest line above 50 cm⁻¹, the area is 7 at 38 cm⁻¹.", "By the unsettled areas, the line of largest area above 50 cm⁻¹, at 588 cm⁻¹ and of symmetry Ag, has an efficiency of 3782 × 10⁻⁹ per cm and steradian, and 27% of the area of all the lines above 50 cm⁻¹. Together, they have 13869 × 10⁻⁹ per cm and steradian.", "In the vibration at 588 cm⁻¹, with the largest move of an atom taken as 0.1 Å, the first-order changes of length include −0.03 to +0.11 Å for Au–F (1.91 to 2.16 Å long, and changing most at 1.91).", "For the three strongest lines above 50 cm⁻¹ by the unsettled areas, the sites with at least 15% of the kinetic energy are: F3 (62%) and F4 (25%) in the Ag line at 588 cm⁻¹; Au2 (73%) in the Ag line at 52 cm⁻¹; F2 (44%) and F1 (43%) in the Ag line at 528 cm⁻¹. An element's sites are numbered in the structure's order.", "With a least direct gap of only 0.87 eV in PBEsol, the Raman strengths are rough, and in our test a gap of 1.2 eV gave ZnO the wrong strongest line. They grow fast as a gap narrows, so any error in the gap shows in them, and a laser of 2.33 eV that is near the real gap, or above it, gives other strengths, by resonance.", "A separate calculation of its harmonic spectrum, by frozen waves, found no imaginary mode at its own wavevectors.", "The remaining notes are on the crystal's structure and ground state.", "The magnetic order is undecided, since the lowest states are too close to rank with confidence.", "The gap depends on the order: in r²SCAN+rVV10 and on the same k-points, another state, with opposed spins and no net moment, has a gap that is 0.07 eV wider."]}, "run_times": {"this_property": ["r²SCAN+rVV10 finite-difference Γ-point phonons with their ground state (22 atoms, 72 k-points, spin-polarised): 23 min on 16 vCPUs (AMD EPYC).", "r²SCAN+rVV10 finite-difference Γ-point phonons with their ground state (22 atoms, 320 k-points, spin-polarised): 64 min on 16 vCPUs (AMD EPYC).", "PBEsol single point (22 atoms, 36 k-points, spin-polarised): 13 s on 4 vCPUs (Intel Xeon).", "PBEsol single point (22 atoms, 128 k-points, spin-polarised): 15 s on 16 vCPUs (AMD EPYC).", "PBEsol DFPT Raman tensors and χ⁽²⁾ with their ground state (22 atoms, 60 k-points, 192-point k-mesh for the field's response in a reduced basis, spin-polarised): 56 min on 16 vCPUs (AMD EPYC).", "PBEsol single point with band energies, 2 runs (22 atoms, 128 k-points, spin-polarised): 22 s (bands at 45 k-points) and 40 s (bands at 150 k-points) on 16 vCPUs (AMD EPYC).", "Together these used 39 vCPU-hours."]}}